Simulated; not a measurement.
{"formula": "HfTiO4", "space_group": "P2_12_12", "property": "Seebeck coefficient against doping and temperature", "of": {"carriers": "electrons"}, "method": {"name": "Boltzmann equation at a constant relaxation time, on HSE06's bands with spin–orbit coupling, as our own script fitted them to its levels and r²SCAN's", "program": "The DFT code and BoltzTraP2 26.3.1", "known_error": "In our only tests with gaps over 1 eV in r²SCAN, on three oxides and TiCoSb, whose gaps reach 2.2 eV, it fell short of all 14 measured coefficients, typically by a third."}, "notes": ["BoltzTraP2 interpolated the bands from 154 k-points that symmetry leaves distinct, and misses further points near the edges by about 2 meV.", "Each mass is that of one parabolic band with as many electrons and the same conductivity or Seebeck coefficient.", "The values without an axis are for grains of all orientations side by side.", "While one sign of carrier conducts, the coefficient depends on how the relaxation time changes with energy, and not on its length. The second set of values has scattering in proportion to the density of states, which in doped crystals missed measurements by more, nearly always falling short, and sometimes had the wrong sign.", "Doping only moves the Fermi level in the static crystal's bands, which is crude at 10²¹ per cm³. Phonon drag and polarons are left out, and whether the crystal can be so doped or so heated isn't calculated.", "The remaining notes are on the crystal's structure and ground state.", "In a wide-gap oxide of Ti, V, Nb, Ta, Mo or W, the gap in r²SCAN is typically 0 to 15% below the measured edge of absorption, by our tests."], "caution": "Some of these results are doubtful; see the notes after them.", "values": {"net_doping_per_cm3": [1e+18, 1e+19, 1e+20, 1e+21], "seebeck_coefficient_microvolt_per_K": {"300 K": [-734, -536, -340, -160], "600 K": [-816, -618, -420, -225], "900 K": [-855, -657, -459, -262]}, "seebeck_coefficient_with_scattering_by_density_of_states_microvolt_per_K": {"300 K": [-657, -459, -267, -113], "600 K": [-768, -569, -372, -186], "900 K": [-821, -623, -425, -232]}, "seebeck_coefficient_by_axis_microvolt_per_K": {"a": {"300 K": [-738, -540, -343, -158], "600 K": [-812, -614, -416, -221], "900 K": [-850, -652, -454, -256]}, "b": {"300 K": [-721, -523, -330, -166], "600 K": [-832, -633, -436, -245], "900 K": [-873, -675, -477, -280]}, "c": {"300 K": [-726, -528, -333, -157], "600 K": [-807, -609, -411, -216], "900 K": [-849, -651, -452, -256]}}, "conductivity_over_relaxation_time_1e18_per_ohm_m_s": {"300 K": [0.0058, 0.058, 0.57, 5.2], "600 K": [0.0047, 0.047, 0.46, 4.4], "900 K": [0.004, 0.04, 0.4, 3.8]}, "conductivity_over_relaxation_time_by_axis_1e18_per_ohm_m_s": {"a": {"300 K": [0.013, 0.13, 1.3, 12], "600 K": [0.01, 0.1, 1.0, 9.6], "900 K": [0.0085, 0.085, 0.85, 8.2]}, "b": {"300 K": [0.0033, 0.033, 0.32, 2.8], "600 K": [0.0028, 0.028, 0.28, 2.7], "900 K": [0.0026, 0.026, 0.26, 2.5]}, "c": {"300 K": [0.0013, 0.013, 0.13, 1.2], "600 K": [0.001, 0.01, 0.1, 0.96], "900 K": [0.00084, 0.0084, 0.084, 0.8]}}, "fermi_level_above_the_conduction_band_bottom_eV": {"300 K": [-0.15, -0.09, -0.03, 0.04], "600 K": [-0.37, -0.25, -0.13, 0.0], "900 K": [-0.61, -0.43, -0.25, -0.06]}, "conductivity_mass_in_electron_masses": {"300 K": [4.9, 4.9, 4.9, 5.4], "600 K": [6.1, 6.1, 6.1, 6.4], "900 K": [7.1, 7.1, 7.1, 7.4]}, "seebeck_mass_in_electron_masses": {"300 K": [6.4, 6.4, 6.5, 6.7], "600 K": [6.1, 6.1, 6.1, 6.0], "900 K": [5.5, 5.5, 5.5, 5.4]}, "highest_power_factor_over_relaxation_time_1e10_W_per_m_K2_s": {"300 K": 13, "600 K": 22, "900 K": 26}, "doping_at_that_power_factor_per_cm3": {"300 K": 1e+21, "600 K": 1e+21, "900 K": 1e+21}, "seebeck_coefficient_at_that_power_factor_microvolt_per_K": {"300 K": -160, "600 K": -225, "900 K": -262}, "gap_of_these_bands_eV": 4.34}, "structure": {"cell": {"a": 4.707, "b": 5.083, "c": 5.635}, "sites": [["Hf", "2a", 0, 0, 0.0805], ["Ti", "2b", 0, 0.5, 0.4276], ["O", "4c", 0.2192, 0.3393, 0.147], ["O", "4c", 0.2358, 0.8246, 0.3748]], "relaxed_in": "r²SCAN", "starting_structure": "a calculated one from the Materials Project"}, "ground_state": {"method": "r²SCAN", "program": "dft", "energy_above_hull_meV_per_atom": 44, "magnetic_order": "none"}, "notes_on_the_results": {"notes": ["The bands are r²SCAN's, corrected by a fit to HSE06's own levels at 42 k-points. Near the edges the fit misses a point that is left out of it by about 8 meV, on average.", "The bands have a gap of 4.34 eV, against a gap of 3.10 eV in r²SCAN with spin–orbit coupling.", "Within 0.3 eV of their bottom, the conduction bands have minima at Γ (one valley) and at the zone-boundary point k = (0, 0.5, 0) (one valley, 0.06 eV higher). Here k is in the reciprocal axes of the conventional cell. Valleys with a barrier of under 15 meV between them count as one.", "The highest power factor is sought among the dopings of 10¹⁷ to 10²¹ per cm³ that give the coefficient the carriers' own sign, and leave the Fermi level within 0.5 eV of the gap. At 300, 600 and 900 K it is still rising at one of those limits.", "The remaining notes are on the crystal's structure and ground state.", "Another structure of this formula, one from the Materials Project in space group P1, lies 15 meV per atom below the crystal."]}, "run_times": {"this_property": ["r²SCAN+SOC single point with band energies, 4 runs (12 atoms, 72 k-points): from 11 s (bands at 12 k-points) to 29 s (bands at 104 k-points) on 16 vCPUs (AMD EPYC), summing to 72 s.", "r²SCAN+SOC single point with band energies (12 atoms, 72 k-points, bands at 4 k-points): 24 s on 4 vCPUs (AMD EPYC).", "Gaussian-process model of a hybrid's correction to the bands, 3 runs: 2 to 3 s each on 4 vCPUs (AMD EPYC), summing to 7 s.", "HSE06+SOC single point with band energies, 2 runs (12 atoms, 36 k-points, light settings): 85 s (bands at 12 k-points) and 2.0 min (bands at 18 k-points) on 16 vCPUs (AMD EPYC).", "BoltzTraP2, band interpolation and Boltzmann transport (12 atoms, 26 bands, 154 irreducible k-points): 12 s on 4 vCPUs (AMD EPYC).", "BoltzTraP2, band interpolation and search for valleys (12 atoms, 26 bands, 154 irreducible k-points): 5 s on 4 vCPUs (AMD EPYC).", "Together these used 78 vCPU-minutes."]}}